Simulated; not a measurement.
{"series": "In in place of Al at the dislocations of AlN", "what_changes": "the dislocation", "about": "These values are gathered from the members' own records, and the series may have further members that aren't given here. A pair of members is compared in the methods that have both. The methods disagree on it if two put it in opposite orders, each by more than any stated margin, and it's otherwise too close to tell if one is within that margin. Signs are counted likewise. A percentage is null where the mean size is within the margin. Agreement between methods doesn't show that they're right.", "quantities": [{"quantity": "the binding energy at the best place found, with the Fermi level at mid-gap unless a note says otherwise, in eV (positive for attraction)", "methods_and_checks": ["Plane-wave PAW DFT, on periodic arrays of dislocations 1 to 4 nm apart. r²SCAN relaxed the structures, and the other methods are single points. This kind of calculation missed its small check against measurements. In Si, r²SCAN binds neutral O 44% and neutral B 90% more strongly than measured, and neutral Au 53% more weakly, though measurements average over sites. A weaker check of sites, mostly against images of nitride alloys, passed with 9 of 10: in eight cases in GaN, AlN and diamond (four from one experiment) r²SCAN puts the solute on the observed side of the core, as its size alone would, and in GaN it picks the dislocation that gathers more Al, but not the one that gathers more Mg. Binding energies in other hosts, and the charge levels, are unchecked."], "members": [{"member": "perfect basal screw dislocation (shuffle set)", "r²SCAN": 1.1, "HSE06": 1.03, "dielectric-dependent r²SCAN hybrid": 1.09}, {"member": "threading edge (a-type) dislocation (4 ring)", "note": "Its record lists doubts.", "r²SCAN": 1.89, "HSE06": 1.8, "dielectric-dependent r²SCAN hybrid": 1.93}, {"member": "threading screw (c-type) dislocation", "r²SCAN": 2.16, "HSE06": 2.08, "dielectric-dependent r²SCAN hybrid": 2.12}, {"member": "threading mixed (a+c) dislocation", "note": "Its record lists doubts.", "r²SCAN": 1.53, "HSE06": 1.47, "dielectric-dependent r²SCAN hybrid": 1.56}], "agreement": {"margin": 0.03, "all methods": {"on_each_member's_sign": {"agree": 4, "disagree": 0}, "on_each_pair's_order": {"agree": 6, "disagree": 0}}, "HSE06 against r²SCAN": {"on_each_member's_sign": {"agree": 4, "disagree": 0}, "on_each_pair's_order": {"agree": 6, "disagree": 0}, "mean_difference": -0.075, "mean_absolute_difference_as_percent_of_the_mean_size": 4.5, "mean_absolute_difference_in_changes_between_members_as_percent_of_their_mean_size": 2.8}, "dielectric-dependent r²SCAN hybrid against r²SCAN": {"on_each_member's_sign": {"agree": 4, "disagree": 0}, "on_each_pair's_order": {"agree": 6, "disagree": 0}, "mean_difference": 0.005, "mean_absolute_difference_as_percent_of_the_mean_size": 1.8, "mean_absolute_difference_in_changes_between_members_as_percent_of_their_mean_size": 7.9}}}]}